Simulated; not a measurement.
{"formula": "C13H13N5O6", "space_group": "P-1", "property": "band gap", "method": {"name": "HSE06, without phonons or spin–orbit coupling, but for the values that name the coupling", "program": "dft", "known_error": ""}, "notes": ["Coordinates of k are in the reciprocal axes of the conventional cell."], "values": {"band_gap_eV": 3.07, "gap_type": "indirect", "valence_top_at": "zone-boundary point k = (0, 0, 0.5)", "conduction_bottom_at": "zone-boundary point k = (0.5, −0.5, 0)", "least_direct_gap_eV": 3.12, "least_direct_gap_at": "zone-boundary point k = (0.5, 0, −0.5)", "band_gap_with_spin_orbit_eV": 3.07}, "structure": {"cell": {"a": 8.046, "b": 8.952, "c": 10.611, "alpha": 103.08, "beta": 103.76, "gamma": 101.44}, "sites": [["C", "2i", 0.0668, 0.313, 0.0098], ["C", "2i", 0.0735, 0.1529, 0.7944], ["C", "2i", 0.0713, 0.9627, 0.206], ["C", "2i", 0.0802, 0.8048, 0.9933], ["C", "2i", 0.0996, 0.5016, 0.2309], ["C", "2i", 0.1411, 0.2895, 0.9014], ["C", "2i", 0.1478, 0.9413, 0.1007], ["C", "2i", 0.1749, 0.7179, 0.4374], ["C", "2i", 0.2694, 0.6724, 0.5578], ["C", "2i", 0.2999, 0.5228, 0.545], ["C", "2i", 0.3244, 0.7792, 0.6856], ["C", "2i", 0.3834, 0.4834, 0.6584], ["C", "2i", 0.4363, 0.5948, 0.7832], ["H", "2i", 0.0321, 0.6824, 0.4235], ["H", "2i", 0.1293, 0.1348, 0.7106], ["H", "2i", 0.1373, 0.7874, 0.9107], ["H", "2i", 0.2139, 0.847, 0.4572], ["H", "2i", 0.2519, 0.3817, 0.9025], ["H", "2i", 0.2468, 0.5296, 0.1002], ["H", "2i", 0.2591, 0.0331, 0.1029], ["H", "2i", 0.2587, 0.4355, 0.4467], ["H", "2i", 0.3102, 0.7042, 0.288], ["H", "2i", 0.3088, 0.8986, 0.7056], ["H", "2i", 0.4064, 0.3668, 0.6504], ["H", "2i", 0.4464, 0.818, 0.8882], ["H", "2i", 0.5002, 0.5751, 0.8772], ["O", "2i", 0.0239, 0.5744, 0.7411], ["O", "2i", 0.0763, 0.1236, 0.4103], ["O", "2i", 0.2707, 0.2072, 0.3134], ["O", "2i", 0.4299, 0.6606, 0.0741], ["O", "2i", 0.4611, 0.0963, 0.9221], ["O", "2i", 0.497, 0.1486, 0.7387], ["N", "2i", 0.1443, 0.4522, 0.1126], ["N", "2i", 0.1434, 0.1065, 0.3165], ["N", "2i", 0.2081, 0.644, 0.3135], ["N", "2i", 0.4055, 0.738, 0.7929], ["N", "2i", 0.4908, 0.8059, 0.1384]], "relaxed_in": "r²SCAN+rVV10", "starting_structure": "a measured one from the Crystallography Open Database"}, "ground_state": {"method": "r²SCAN+rVV10", "program": "dft", "energy_above_hull_meV_per_atom": 370, "band_gap_eV": 2.34, "magnetic_order": "none"}, "notes_on_the_results": {"notes": ["Spin–orbit coupling doesn't change the gap in r²SCAN on this structure, and so is taken not to change HSE06's."]}, "run_times": {"this_property": ["HSE06 single point with band energies (74 atoms, 18 k-points, bands at 6 k-points): 77 s on 32 vCPUs (Intel Xeon).", "r²SCAN single point, 2 runs (74 atoms): 8 s (18 k-points) and 70 s (60 k-points) on 16 vCPUs.", "r²SCAN single point with band energies, 2 runs (74 atoms, 18 k-points): 39 s (bands at 70 k-points) and 48 s (bands at 51 k-points) on 16 vCPUs.", "r²SCAN+SOC single point with band energies (74 atoms, 18 k-points, with a search for the band edges over many further k-points): 41 s on 16 vCPUs (Intel Xeon).", "Together these used 96 vCPU-minutes.", "Of these, the runs added for a study of the band edges with spin–orbit coupling (methods run: r²SCAN, r²SCAN+SOC) used 55 vCPU-minutes.", "A calculation may also rest on runs that weren't added for it."]}}